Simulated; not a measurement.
{"formula": "ZnTe", "space_group": "P6_3mc", "property": "point defect", "of": {"defect": "Zn on Te's site"}, "method": {"name": "r²SCAN+rVV10 supercell at one k-point, searched from several starting structures in PBEsol, corrected for its size, and set against HSE06's band edges", "program": "VASP 6.6.1, with our DFT code for the band edges and the permittivity, and pydefect 0.10.1 for the correction", "known_error": "This sort of defect wasn't checked systematically, but donors' levels deeper than 0.1 eV were 0.4 eV from measured ones on average, and anion vacancies' 0.6 eV; formation energies were 0.5 eV off for Schottky and Frenkel pairs, nearly all in halides, and a like calculation of neutral oxygen vacancies was 0.8 eV off."}, "notes": ["Charges from +2 to −4 were calculated, in a supercell of 48 atoms whose images lie 11.1 Å apart. There, at one mean-value k-point, away from Γ, VASP relaxed 23 defect structures with PBEsol, and then, with r²SCAN+rVV10, the best at each charge that the defect held. A relaxation stops, often at its first step in the second functional, once it is predicted to gain under 4 meV more in the first or 8 meV in the second, and that gain is counted. One that runs out of steps may have up to 50 meV left. The size correction (after Kumagai and Oba) uses a static permittivity of 9.8 to 10.3 by axis.", "The remaining notes are on the crystal's structure and ground state.", "A real form can lie above another if it is made at high pressure or temperature. DFT can also misrank two forms, as r²SCAN puts rutile above anatase, and hcp Co above bcc.", "The gap in r²SCAN+rVV10 is typically 20 to 30% too narrow, by our tests.", "With spin–orbit coupling a gap in r²SCAN+rVV10 is usually too narrow, so it needn't be nearer the real one than the gap without."], "caution": "Some of these results are doubtful; see the notes after them.", "structure": {"cell": {"a": 4.288, "c": 7.065}, "sites": [["Zn", "2b", "1/3", "2/3", 0], ["Te", "2b", "1/3", "2/3", 0.3732]], "relaxed_in": "r²SCAN+rVV10", "starting_structure": "a measured one from the Crystallography Open Database"}, "values": {"host_band_gap_eV": 2.34, "stable_charges": [2, 1, 0, -1, -2], "transition_levels": [{"charges": "+2/+1", "above_valence_band_eV": 0.64, "below_conduction_band_eV": 1.71}, {"charges": "+1/0", "above_valence_band_eV": 0.69, "below_conduction_band_eV": 1.66}, {"charges": "0/-1", "above_valence_band_eV": 1.26, "below_conduction_band_eV": 1.09}, {"charges": "-1/-2", "above_valence_band_eV": 1.72, "below_conduction_band_eV": 0.62}], "formation_energy_with_fermi_level_at_valence_band_top_eV": {"+2": 1.4, "+1": 2.04, "0": 2.72, "-1": 3.98, "-2": 5.7, "-3": 8.36, "-4": 10.94}, "formation_energy_with_fermi_level_in_mid_gap_eV": 2.72, "growth_for_these_energies": {"favours_the_defect": "most", "chemical_potentials_from_elements_at_0_K_eV": {"Zn": 0.0, "Te": -1.06}, "in_equilibrium_with": ["elemental Zn"]}, "opposite_growth": {"chemical_potentials_from_elements_at_0_K_eV": {"Zn": -1.06, "Te": 0.0}, "in_equilibrium_with": ["elemental Te"], "adds_to_formation_energy_eV": 2.11}, "unpaired_electrons": {"+2": 0, "+1": 1, "0": 0, "-1": 1, "-2": 0}, "capture_of_a_carrier": {"charge_before": -1, "captures": "hole", "zero_phonon_line_eV": 1.26, "relaxation_energy_eV": 0.28, "mean_phonon_energy_meV": 18, "huang_rhys_factor": null, "classical_barrier_to_nonradiative_capture_eV": 0.84, "emission_peak_if_radiative_eV": 0.97, "emission_width_at_300_K_eV": 0.29}}, "ground_state": {"method": "r²SCAN+rVV10", "program": "our DFT code", "energy_above_hull_meV_per_atom": 6, "magnetic_order": "none"}, "notes_on_the_results": {"notes": ["Aligned by the mean electrostatic potential, HSE06's valence-band top lies 0.25 eV below r²SCAN+rVV10's, and its conduction-band bottom 0.22 eV above r²SCAN+rVV10's, whose gap is 1.88 eV with the supercell's settings. These values leave out spin–orbit coupling, which narrows the ground state's gap by 0.28 eV. Unless it is said below, a deep level stays put while those edges move, so its depth changes by that edge's shift.", "At a charge of −2, it has 4 Zn at 2.31 to 2.48 Å, where Te had 4 Zn at 2.63 Å, and lies 0.6 Å off the site, and one Zn atom has moved 1.6 Å off its site. At a charge of −1, with one unpaired electron and 60% of the atoms' spin on three Zn, it has 4 Zn at 2.40 to 2.62 Å, where Te had 4 Zn at 2.63 Å, and lies 0.4 Å off the site, and one Zn atom has moved 1.3 Å off its site. At a charge of 0, it has 4 Zn at 2.45 to 2.62 Å, where Te had 4 Zn at 2.63 Å, and lies 0.3 Å off the site, and one Zn atom has moved 1.4 Å off its site. At a charge of +1, with one unpaired electron and 59% of the atoms' spin on three Zn, it has 3 Zn at 2.47 to 2.96 Å, where Te had 4 Zn at 2.63 Å (of which 1 Zn is now 3.43 Å away), and lies 0.4 Å off the site. At a charge of +2, it has 3 Zn at 2.75 to 2.99 Å, where Te had 4 Zn at 2.63 Å (of which 1 Zn is now 3.53 Å away), and lies 0.4 Å off the site.", "At a charge of −4 it or the atoms near it can rearrange, but the best such structure that was found misses being stable by 0.55 eV where it comes nearest: it has 4 Zn at 2.44 to 2.51 Å, where Te had 4 Zn at 2.63 Å, and lies 1.5 Å off the site, and one Zn atom has moved 1.7 Å towards the defect's site.", "At a charge of −1 the defect can capture a hole from the valence-band top, which frees 1.26 eV. The atoms then move, by 18.1 amu^½ Å in mass-weighted distance, and give 0.28 eV to phonons, so the emission peaks at 0.97 eV. Of that relaxation, 0.05 eV is the correction for the cell's size, mostly for the ions' polarisation beyond it. The motion and its forces are only those within the cell. By the forces that set off that motion, the phonons' mean energy is 18 meV, and so the Huang–Rhys factor is 16. That makes the band 0.17 eV wide at half its height in the cold, and 0.29 eV at 300 K. The two states' parabolas cross 0.84 eV up, which is the classical barrier to capture without light. Any error in HSE06's gap passes into these energies. Stiff modes rule the phonons' mean energy, and far softer ones the atoms' motion, so that Huang–Rhys factor can't be trusted. In our tests in GaN, this method's emission peaks were 0.15 to 0.9 eV too low.", "These further numbers aren't settled. At a charge of −1 the search for a trapped hole found one that is bound by 1.70 eV, but only 19% of it lies on its leading atom. The distortion that traps the hole costs 0.34 eV, so that its light would peak at 0.30 eV.", "The size correction reaches 3.1 eV, so the energy at a charge of −3 and −4 is less sure. The charge +1 is stable by only 0.02 eV, which is within this method's error, so it may not be stable at all. Only the nearest neighbours are listed, so longer bonds may be left out.", "The remaining notes are on the crystal's structure and ground state.", "The crystal lies 6 meV per atom above another structure of this formula, a measured one (COD 1540181) in space group F-43m."]}, "run_times": {"this_property": ["Our DFT code, r²SCAN single point, 2 runs (4 atoms): 5 s (108 k-points) and 8 s (486 k-points) on 4 vCPUs (AMD EPYC).", "Our DFT code, r²SCAN single point with band energies, 3 runs (4 atoms): from 5 s (108 k-points, bands at 3 k-points) to 9 s (108 k-points, bands at 64 k-points) on 4 vCPUs (AMD EPYC), summing to 21 s.", "Our DFT code, HSE06 single point with band energies (4 atoms, 108 k-points, bands at 2 k-points): 36 s on 16 vCPUs (AMD EPYC).", "Our DFT code, r²SCAN DFPT Γ-point phonons, permittivity and Born charges with their ground state (4 atoms, 196 k-points, 600-point k-mesh for the density and further k-points of its own for the field's response): 79 s on 4 vCPUs (AMD EPYC).", "pydefect, finite-size charge corrections, 31 runs: 2 to 4 s each on 4 vCPUs (AMD EPYC), summing to 82 s.", "Its runs, timed or not, include those on the perfect crystal, and any on an element, but not those behind its hull of competing phases."]}}